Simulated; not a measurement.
{"reaction": "Ga(NMe2)3 + NH3 → Ga(NH2)(NMe2)2 + HNMe2", "what": "Exchange of NMe2 in tris(dimethylamido)gallium with NH3, in the gas", "ligands": {"NMe2": "dimethylamido", "NH2": "amido"}, "about": "Each species is calculated as one uncharged molecule in vacuum, in its lowest form found, whatever its form in a real solid, liquid or vapour. Molecules are chosen to fill series, and some have never been made.", "series": ["Exchange of NMe2 in M(NMe2)3 with NH3, in the gas", "Exchange of X in GaX3 with NH3, in the gas", "Exchange of NMe2 in Ga(NMe2)3 with a co-reactant, in the gas"], "method": {"program": "The DFT code, in Gaussian basis sets, with all electrons and scalar relativity (X2C).", "structures": "Shapes, conformers and spins were searched with the learned potential OrbMol-v2. The lowest few of each spin were then relaxed in PBE0-D3(BJ), which also gave the harmonic vibrations. That used x2c-TZVPPall on C and H, and the energies' basis on other atoms.", "energies": "Single points on those structures, each with a search for lower electronic states, in x2c-TZVPPall (quadruple zeta from K on) with added diffuse functions, and with no counterpoise correction. Open shells are unrestricted, and so is a singlet where that lowers it. Each species has the spin that is lowest in ωB97M-V, which is the main method. ωB97M(2) is a double hybrid.", "CCSD(T)": "On restricted Hartree–Fock orbitals, in x2c-TZVPPall, plus MP2's change on going to x2c-QZVPPall with added diffuse functions. Hf to Hg instead have cc-pwCVTZ-PP and cc-pwCVQZ-PP, with core potentials. The valence is correlated, with any shells just under it, and the rest is frozen. It isn't extrapolated to a complete basis.", "thermal_terms": "An ideal gas at 1 bar, of rigid rotors with PBE0-D3(BJ)'s unscaled harmonic vibrations. The entropy of modes under about 100 cm⁻¹ is damped by Grimme's formula. Only one conformer counts, so entropies and free energies of floppy molecules are rough. All the methods share these terms, and the spin–orbit shift.", "charges_and_bond_orders": "Intrinsic charges and spin populations come from the DFT code's own form of intrinsic atomic orbitals, and bond orders are Wiberg–Mayer indices in similar orbitals.", "spin_orbit_coupling": "Only degenerate radicals' first-order lowering is counted, from their PBE0 orbitals, or for a free atom from the DFT code's built-in PBE atom."}, "check_against_measurements": "This reaction counts as unchecked, as the check had too few cases like it. On 30 measured exchange enthalpies (nearly all the mean, per ligand, of replacing all of a centre's halides, methyls or hydrides with HF or water), ωB97M-V is off by a mean of 5 kJ/mol (11%), and passes the marks that were set beforehand.", "check_of_the_search": "Of 139 random reactions that were searched again, with 2.5 times the effort and other random starts, 0 of 263 species and 2 of 32 saddles came out over 4 kJ/mol lower. The largest fall in a barrier was 41 kJ/mol (13%). The reaction enthalpies moved by a mean of 0.1 kJ/mol (0.04%). That leaves out 1 whose repeat hadn't ended.", "products_less_reactants": {"enthalpy_at_298_K_kJ_per_mol": {"ωB97M-V": -0.9, "PBE0-D3(BJ)": -1.0, "r²SCAN-D4": 0.2, "ωB97M(2)": -0.1, "CCSD(T)": 0.9}, "agreement": "The 5 values leave its sign open, as at least one is within 4 kJ/mol of zero. They span 2 kJ/mol.", "its_parts_kJ_per_mol": {"ωB97M-V electronic energy": -1.8, "spin–orbit shift": 0.0, "PBE0-D3(BJ) zero-point energy": 3.9, "heating to 298 K": -2.9}, "PBE0-D3(BJ)_entropy_at_298_K_J_per_mol_K": 37, "ωB97M-V_Gibbs_energy_at_1_bar_kJ_per_mol": {"298 K": -12, "500 K": -21, "700 K": -30}, "D3(BJ)_dispersion's_part_of_PBE0's_value_kJ_per_mol": 8.0}, "barrier": {"path": "One step, in the reactant's spin, in which one molecule of the co-reactant binds to the centre, and passes a hydrogen to the leaving ligand's donor atom. No other mechanism was searched, and one may be faster. Any complex of the two reactants isn't calculated here. Where a Lewis acid meets a base such as NH3 or H2O, the barrier from their complex can be higher by 100 kJ/mol or more.", "search": "It's the lowest found in 32 tries with the learned potential OrbMol-v2, refined in PBE0-D3(BJ). Only the potential's own saddle, which lies close by, was followed downhill to both sides.", "check_against_measurements": "This kind of step is unchecked, as the check had no such case. A check on 9 measured activation energies (of β-hydride elimination from alkyls of B, Al and Ga, and of the decay of SiH4, Si2H6 and GeH4) missed its marks, as only 5 gave a saddle in PBE0. With ωB97M-V added for such saddles, 9 of the same cases give one, and ωB97M-V is off by a mean of 10 kJ/mol (6.3%), and most on Si2H6, whose saddle lies under its products. Its changes between like molecules are 83% off, and too few are clear for a verdict.", "from_the_separate_reactants_to_the_saddle_without_tunnelling": {"enthalpy_at_298_K_kJ_per_mol": {"ωB97M-V": 1.6, "PBE0-D3(BJ)": -9.8, "r²SCAN-D4": -12.2, "ωB97M(2)": 2.6, "CCSD(T)": 1.2}, "agreement": "The 5 values leave its sign open, as at least one is within 4 kJ/mol of zero. They span 15 kJ/mol.", "its_parts_kJ_per_mol": {"ωB97M-V electronic energy": 9.8, "spin–orbit shift": 0.0, "PBE0-D3(BJ) zero-point energy": -3.0, "heating to 298 K": -5.1}, "PBE0-D3(BJ)_entropy_at_298_K_J_per_mol_K": -148, "ωB97M-V_Gibbs_energy_at_1_bar_kJ_per_mol": {"298 K": 46, "500 K": 76, "700 K": 106}, "D3(BJ)_dispersion's_part_of_PBE0's_value_kJ_per_mol": -13.7}, "saddle_in_PBE0-D3(BJ)": {"imaginary_wavenumber_cm⁻¹": 1305, "breaking": [{"bond": "N–H", "length_Å": 1.264, "order": 0.47}, {"bond": "Ga–N", "length_Å": 2.008, "order": 0.54}], "forming": [{"bond": "N–H", "length_Å": 1.359, "order": 0.38}, {"bond": "Ga–N", "length_Å": 2.009, "order": 0.55}], "moving_hydrogen's_intrinsic_charge_e": 0.31, "centre's_intrinsic_charge_e": 0.97, "atoms_Å": "Ga 0.000 0.000 0.000; C 0.675 0.088 -2.771; N 0.814 -0.621 -1.529; C 1.837 -1.623 -1.565; H 0.435 -0.595 -3.600; H -0.134 0.819 -2.707; H 1.591 0.630 -3.060; H 1.887 -2.172 -0.620; H 2.842 -1.209 -1.755; H 1.648 -2.365 -2.356; C 2.625 0.513 1.333; N 1.192 0.524 1.529; C 0.771 1.605 2.396; H 3.155 0.451 2.292; H 2.978 1.417 0.820; H 2.922 -0.344 0.726; H 1.057 2.588 1.999; H -0.315 1.596 2.506; H 1.225 1.512 3.391; C -1.354 2.491 -0.353; N -1.500 1.083 -0.092; C -2.690 0.546 -0.698; H -0.443 2.881 0.107; H -2.198 3.057 0.066; H -1.311 2.737 -1.428; H -2.790 -0.521 -0.481; H -2.716 0.661 -1.796; H -3.588 1.044 -0.306; N -0.247 -1.471 1.346; H 0.601 -0.663 1.823; H -1.134 -1.504 1.829; H 0.046 -2.415 1.137"}}, "rates": {"method": "Transition-state theory for this one path, with no tunnelling or recrossing, for a free precursor molecule in 100 Pa of the co-reactant. It's capped where the step or its reverse would outrun the collisions of hard spheres 5 Å across. Where the two bind by over about 90 kJ/mol, most of the precursor can be held as their complex, and reacts more slowly than this. It's the forward rate alone, in the high-pressure limit, so a small molecule at a reactor's pressure can be far slower, and a surface far faster. The rates aren't checked against measurements, and an error of 10 kJ/mol changes one 8-fold at 300 °C. The methods share their entropies, whose error can be tenfold too, and isn't in the spread.", "200 °C": {"log10_of_the_rate_per_s": {"ωB97M-V": 2.0, "PBE0-D3(BJ)": 3.3, "r²SCAN-D4": 3.6, "ωB97M(2)": 1.9, "CCSD(T)": 2.1}, "spread_across_methods_in_powers_of_ten": 1.6, "in_ωB97M-V": {"set_by": "the saddle", "ΔH_kJ_per_mol": 2, "log10_of_the_prefactor_of_exp(−ΔH/RT)_per_s": 2.3}}, "300 °C": {"log10_of_the_rate_per_s": {"ωB97M-V": 2.1, "PBE0-D3(BJ)": 3.2, "r²SCAN-D4": 3.4, "ωB97M(2)": 2.1, "CCSD(T)": 2.2}, "spread_across_methods_in_powers_of_ten": 1.3, "in_ωB97M-V": {"set_by": "the saddle", "ΔH_kJ_per_mol": 3, "log10_of_the_prefactor_of_exp(−ΔH/RT)_per_s": 2.4}}, "400 °C": {"log10_of_the_rate_per_s": {"ωB97M-V": 2.2, "PBE0-D3(BJ)": 3.1, "r²SCAN-D4": 3.3, "ωB97M(2)": 2.2, "CCSD(T)": 2.3}, "spread_across_methods_in_powers_of_ten": 1.1, "in_ωB97M-V": {"set_by": "the saddle", "ΔH_kJ_per_mol": 4, "log10_of_the_prefactor_of_exp(−ΔH/RT)_per_s": 2.6}}}, "species": [{"species": "Ga(NMe2)3", "name": "tris(dimethylamido)gallium", "formula": "C6H18GaN3", "spin": "singlet", "starts_relaxed": {"by the learned potential": 32, "by DFT, until clearly higher": 1}, "in_PBE0-D3(BJ)": {"bonds_to_the_centre": [{"ligand": "NMe2", "count": 3, "distances_Å": {"Ga–N": 1.815}, "bond_order": 0.93, "relaxed_force_constant_N_per_m": 361, "ligand's_intrinsic_charge_e": -0.31}], "angles_degrees": {"N–Ga–N": [120]}, "centre's_charge_e": {"intrinsic": 0.94, "Bader": 1.67}, "dipole_moment_D": 0.0, "highest_filled_level_eV": -5.77, "orbital_gap_eV": 5.49, "zero_point_energy_kJ_per_mol": 645.0, "entropy_at_298_K_J_per_mol_K": 504, "strongest_harmonic_infrared_bands_[cm⁻¹,km/mol]": [[1016, 371], [1251, 190], [2963, 776], [2990, 340], [3110, 118]], "atoms_Å": "Ga 0.000 0.000 0.000; C 1.768 -1.932 -1.169; N 0.736 -0.951 -1.360; C 0.346 -0.796 -2.735; H 2.694 -1.666 -1.701; H 2.012 -2.042 -0.111; H 1.458 -2.921 -1.539; H -0.414 -0.021 -2.841; H -0.063 -1.728 -3.155; H 1.201 -0.508 -3.366; C 2.383 0.299 1.571; N 0.947 0.287 1.522; C 0.334 0.527 2.800; H 2.780 -0.487 2.232; H 2.766 1.259 1.948; H 2.809 0.145 0.578; H 0.599 1.516 3.206; H -0.753 0.478 2.727; H 0.648 -0.219 3.545; C -2.679 0.084 -1.023; N -1.683 0.661 -0.162; C -2.152 1.814 0.557; H -2.295 -0.805 -1.524; H -3.012 0.790 -1.799; H -3.574 -0.217 -0.459; H -1.359 2.240 1.172; H -2.998 1.572 1.218; H -2.497 2.603 -0.128"}}, {"species": "NH3", "name": "ammonia", "formula": "H3N", "smiles": "N", "spin": "singlet"}, {"species": "Ga(NH2)(NMe2)2", "name": "amidobis(dimethylamido)gallium", "formula": "C4H14GaN3", "spin": "singlet", "starts_relaxed": {"by the learned potential": 32, "by DFT, until clearly higher": 1}, "in_PBE0-D3(BJ)": {"bonds_to_the_centre": [{"ligand": "NH2", "count": 1, "distances_Å": {"Ga–N": 1.819}, "bond_order": 0.96, "relaxed_force_constant_N_per_m": 298, "ligand's_intrinsic_charge_e": -0.34}, {"ligand": "NMe2", "count": 2, "distances_Å": {"Ga–N": 1.813}, "bond_order": 0.92, "relaxed_force_constant_N_per_m": 366, "ligand's_intrinsic_charge_e": -0.32}], "angles_degrees": {"N–Ga–N": [118, 120, 122]}, "centre's_charge_e": {"intrinsic": 0.98, "Bader": 1.68}, "dipole_moment_D": 0.68, "highest_filled_level_eV": -5.73, "orbital_gap_eV": 5.33, "zero_point_energy_kJ_per_mol": 496.4, "entropy_at_298_K_J_per_mol_K": 462, "strongest_harmonic_infrared_bands_[cm⁻¹,km/mol]": [[310, 100], [1017, 193], [1249, 145], [2964, 445], [2992, 228]], "atoms_Å": "Ga 0.000 0.000 0.000; N -0.599 1.650 -0.476; H -1.585 1.851 -0.462; H -0.153 2.156 -1.222; C -0.811 -2.307 1.535; N -0.907 -0.894 1.291; C -1.871 -0.239 2.133; H -1.791 -2.798 1.435; H -0.137 -2.785 0.824; H -0.444 -2.528 2.548; H -1.902 0.833 1.932; H -1.629 -0.365 3.199; H -2.886 -0.640 1.985; C 2.064 -0.147 -1.967; N 1.522 -0.656 -0.736; C 2.351 -1.663 -0.132; H 1.405 0.605 -2.405; H 2.190 -0.944 -2.715; H 3.050 0.317 -1.821; H 1.958 -1.966 0.839; H 2.431 -2.564 -0.760; H 3.374 -1.294 0.031"}}, {"species": "HNMe2", "name": "dimethylamine", "formula": "C2H7N", "smiles": "CNC", "spin": "singlet"}], "run_times": ["search over shapes, conformers and spins, with the learned potential OrbMol-v2, 4 runs (4 to 28 atoms): 11 to 234 s each on 4 vCPUs (AMD EPYC).", "PBE0-D3(BJ) relaxations and vibrations, in the DFT code (28 atoms): 176 s on 16 vCPUs (AMD EPYC).", "single points in four functionals, with PBE0's charges and bond orders, in the DFT code, 2 runs (28 to 32 atoms): 123 to 174 s each on 16 vCPUs (AMD EPYC).", "PBE0-D3(BJ) relaxations and vibrations, in the DFT code, 2 runs (4 to 10 atoms): 7 to 17 s each on 4 vCPUs (AMD EPYC).", "single points in four functionals, with PBE0's charges and bond orders, in the DFT code, 2 runs (4 to 10 atoms): 15 to 28 s each on 4 vCPUs (AMD EPYC).", "PBE0-D3(BJ) relaxations and vibrations, in the DFT code (22 atoms): 196 s on 8 vCPUs (AMD EPYC).", "single points in four functionals, with PBE0's charges and bond orders, in the DFT code (22 atoms): 141 s on 8 vCPUs (AMD EPYC).", "CCSD(T) in a triple-zeta basis, and MP2 in a quadruple-zeta one, in the DFT code, 2 runs (28 to 32 atoms): 38 to 65 s each on one H200.", "CCSD(T) in a triple-zeta basis, and MP2 in a quadruple-zeta one, in the DFT code (4 atoms): 3 s on 4 vCPUs (AMD EPYC).", "CCSD(T) in a triple-zeta basis, and MP2 in a quadruple-zeta one, in the DFT code (22 atoms): 349 s on 32 vCPUs (AMD EPYC).", "CCSD(T) in a triple-zeta basis, and MP2 in a quadruple-zeta one, in the DFT code (10 atoms): 11 s on 8 vCPUs (AMD EPYC).", "search for the saddle point, with the learned potential OrbMol-v2 (32 atoms): 1,520 s on 4 vCPUs (AMD EPYC).", "PBE0-D3(BJ) saddle search and vibrations, in the DFT code (32 atoms): 216 s on 16 vCPUs (AMD EPYC)."]}